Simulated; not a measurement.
{"material": "amorphous Sc₀.₇Zr₀.₃O₁.₆₅ on 4H-SiC", "family": "amorphous insulators on GaN and silicon carbide", "design": {"channel": "4H-SiC", "host": "Sc", "guest": "Zr", "share": 0.3, "nitrogen": 0}, "what": "band alignment of amorphous Sc₀.₇Zr₀.₃O₁.₆₅ on 4H-SiC(0001)", "method": "The line-up is the mean of 10 stacks in r²SCAN, and the insulator's edges are the median of 6 vibrating cells in dielectric-dependent PBE0. All were quenched with the learned potential PET-MAD. The channel's edges are HSE06's, with spin–orbit coupling. The code is our DFT code, but for the channel's lattice and spin–orbit shift and the permittivity, which are VASP's. The interfaces are abrupt, with no interlayer. A stack has a gap if r²SCAN gives it over 0.3 eV at its one k-point. The others are averaged in, and the barriers are unsound if they are the majority. The optical permittivity is from r²SCAN in VASP.", "check_against_measurements": {"summary": "Barriers for holes were compared with 18 photoemission values from three groups, mostly of simple oxides on GaN. A change of insulator within one group's values was 0.63 eV off, against 1.03 eV for predicting no change, but among the metal oxides alone it was hardly better than predicting no change. Barriers for electrons failed the same check (1.6 eV off, no better than no change), and oxynitrides, the interface's own dipole and the other properties are unchecked.", "properties": {"barrier for holes": {"bar": "missed, with an error in a change of 0.63 eV, where 0.5 was allowed and predicting no change gives 1.03", "least_change_taken_as_resolved": "0.65 eV"}}, "failed": {"barrier for electrons": "an error in a change of 1.63 eV, against a bar of 0.50 and 1.60 for predicting no change"}}, "known_limit": "Against 12 measured cases on GaN and SiC, ten of this method's conduction edges were within about 0.8 eV, as often high as low. MgO's was about 3 eV too low, and that of an oxide of Al and Ti 1.5 eV too high. So a change in the barrier for electrons between insulators was no better than predicting none.", "caveats": ["By our own rule, a cell is partly crystallised if its cations' strongest Bragg peak is over half a perfect crystal's. Glassy ones have 0.15 to 0.4 of it, and some lie between.", "The hybrid's gaps of these glasses can miss those of real films by about 2 eV either way. Silica's is 9.9 eV against a measured 8.9 (Afanas'ev and Stesmans, 2000), and MgO's barriers on GaN are 2.3 eV for holes and 0.1 for electrons, against a measured 1.2 and 2.8 (Supardan and colleagues, 2019)."], "percent_of_stacks_with_a_gap": 100.0, "channel_gap_ev": 3.137, "values": {"electron_barrier_ev": 0.456, "hole_barrier_ev": 2.232, "insulator_gap_ev": 5.825, "density_g_cm3": 4.135, "optical_permittivity": 4.194}, "standard_errors_of_sampling": {"electron_barrier_ev": 0.11, "hole_barrier_ev": 0.076, "insulator_gap_ev": 0.126, "density_g_cm3": 0.042, "optical_permittivity": 0.031}, "partly_crystallised_but_counted_with_the_rest": {"stacks": "3 of 10", "cells_of_the_glass": "0 of 6"}, "definitions": "The barrier for holes is the channel's valence edge less the insulator's, and that for electrons is the insulator's conduction edge less the channel's. By our own rule, the glass's valence edge passes over one filled level for every 20 anions, which in oxides usually puts it 0.2 to 0.7 eV under the highest, and with nitrogen can put it further. Its conduction edge passes over up to as many empty levels that are spread over fewer than ten atoms.", "run_times": ["r²SCAN and HSE06 on the channel's crystal in our DFT code (8 atoms): 8 s on 16 vCPUs (Intel Xeon).", "melt, quench and vibrations of the glass with PET-MAD, 6 runs (106 atoms): 1,448 to 1,593 s each on 4 vCPUs (AMD EPYC, Intel Xeon).", "r²SCAN relaxation of the glass in our DFT code, 6 runs (106 atoms): 140 to 406 s each on 16 vCPUs (AMD EPYC, Intel Xeon).", "levels of the glass in our DFT code, once with HSE06 and twice with dielectric-dependent PBE0, 6 runs (106 atoms): 230 to 471 s each on 16 vCPUs (AMD EPYC, Intel Xeon).", "melt and quench of the insulator on the channel with PET-MAD, 10 runs (278 atoms): 584 to 1,831 s each on 16 vCPUs (AMD EPYC, Intel Xeon).", "r²SCAN relaxation of the stack in our DFT code, 10 runs (374 atoms): 157 to 409 s each on 16 vCPUs (AMD EPYC)."]}